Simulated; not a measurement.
{"property": "XPS core-level shifts at a defect", "host": "zinc-blende AlAs", "formula": "AlAs", "space_group": "F-43m", "defect": "C on a site of As next to Si on a site of Al", "symbol": "C_As–Si_Al(0)", "charge": 0, "series": ["Core-level shifts of C in zinc-blende AlAs", "Core-level shifts of Si in zinc-blende AlAs", "Core-level shifts of the host's atoms around a guest on a site of As next to Si on a site of Al in zinc-blende AlAs"], "method": "Every value is calculated by DFT, and not measured, in the plane-wave PAW program VASP 6.6.1. The cell has 216 sites, on a lattice from r²SCAN in our DFT code, with one mean-value k-point, a cutoff of 410 eV and the PAW files Al_GW, As_GW, C and Si_GW. The start is the lowest state of this charge in an earlier search of many sites, shapes and spins, in r²SCAN and HSE06. Its relaxation is in the meta-GGA r²SCAN, as a closed shell. That state's bonds, charges and core levels are used to choose at most three atoms, within 5.5 Å of the defect. On that structure, r²SCAN, the screened hybrid HSE06 and the GGA PBEsol give each one's binding energy as the difference of two total energies (ΔSCF), without and with a whole core hole. Its electron leaves the cell, the valence electrons relax, and the atoms and the other core electrons are held. The hole has no spin, and there is no spin–orbit coupling. Such an energy holds a constant of the PAW file, so only its shift is given, from a reference in the same supercell. Our own code aligns each cell with the perfect one by its far atoms' core levels, and takes out the potential of a charged defect's images, as Kumagai and Oba's point charges (Phys. Rev. B 89, 195205) in the crystal's calculated static permittivity. Bader charges are from critic2, with the smooth valence density summed in the whole density's basins, so they can differ from all-electron ones. The warm-ups start from neutral atoms' density, which in a charged cell draws a harmless warning from VASP's mixer (BRMIX).", "definitions": "A positive shift is to a higher binding energy. It's that between two peaks of one sample, with one Fermi level, in the limit of few defects. A defect that moves the Fermi level also moves all the peaks together, which isn't counted. A charged defect's own potential is counted, with no screening by free carriers or by a nearby defect of the other sign. The initial-state part is from the Kohn–Sham core level in the ground state, and the screening part is the rest, which is negative where the electrons screen the hole better than at the reference. The final state is the one that an SCF with a closed shell reached, and there are no satellites, widths or intensities. Few atoms lie beside a dilute defect, so a shift doesn't show that its peak could be seen. A small v is a vacancy.", "lab_check": "This method missed its lab check, whose mark was a mean miss of 25%. On 36 shifts of a host's atom with one or two known bonds changed, r²SCAN's mean miss was 0.63 eV, or 56% of the measured shifts' mean size (59% in HSE06 and 52% in PBEsol). Of the 34 that were measured at 0.3 eV or more, it gave 33 the right sign and 1 almost no shift, but it gave the smaller shift of Si–H in silicon the wrong sign. All are lines of O, C, Si, Ge or As, so no metal's line was checked, and none was measured at a lone defect in a bulk crystal. They are of the same bond at a surface, at an interface or in a film, where its strain, screening and charge differ. Our shift was too large in 13 of the 14 where our defect was charged (mostly O–H), and too small in 15 of the 22 where it was neutral. On 6 shifts between two forms of a guest, mostly in heavily doped or implanted samples, r²SCAN's mean miss was 2.55 eV (89%), with every sign right. Most of that miss is from two shifts in SiO₂ between forms of opposite charge, which it made about 2.5 times too large.", "known_error": "In our tests in r²SCAN, a cell about twice as large moved 35 shifts at 16 charged defects by a mean 0.02 eV (1.5% of their mean size) and at most 0.08, and 12 shifts at 6 neutral ones by a mean 0.04 eV (6%) and at most 0.15, at a deep defect in silicon. A cutoff of 600 eV with harder PAW files for the light elements moved 20 shifts by a mean 0.01 eV (0.7%). Like atoms' core levels in the perfect cells differ by up to 0.04 eV, and mostly by under 0.01, so a shift of under 0.1 eV means little. Searching 61 defects again, with three times the random moves, found a lower state at 7 of their 183 stable charges (4%).", "notes": ["With one k-point, atoms that should be alike beside a deep defect in silicon can differ in their places and shifts, and the most shifted of them is the one given. This host has shown the same error.", "In our tests on a few gas molecules, the frozen core of this PAW file for Si made Si 2p shifts about 10% larger than all-electron ΔSCF's in PySCF with bonds to F or Cl, and about 20% with bonds to O.", "In our tests on a few gas molecules, the frozen core of this PAW file for Al put two Al 2p shifts a mean 0.15 eV (12%) off all-electron ΔSCF's in PySCF."], "lines": [{"line": "C 1s", "atom": "C1", "which": "the defect's own C", "neighbours_in_r²SCAN": "1 Si at 1.90 Å and 3 Al at 2.08 Å", "against": "the line of C_As(-1) in the same crystal", "shift_eV": {"r²SCAN": 0.99, "HSE06": 0.99, "PBEsol": 0.91}, "agreement_between_methods": "The three methods agree on the sign. They span 0.08 eV, or 8% of their mean size.", "parts_in_r²SCAN_eV": {"initial_state": 1.01, "screening": -0.02}, "alignment_and_images_included_in_r²SCAN_eV": 0.23, "reference_sites_in_r²SCAN": [{"neighbours": "4 Al at 2.01 to 2.02 Å", "Bader_charge_e": -2.78}]}, {"line": "Si 2p", "atom": "Si2", "which": "the defect's own Si", "neighbours_in_r²SCAN": "1 C at 1.90 Å and 3 As at 2.45 Å", "against": "the line of Si_Al(+1) in the same crystal", "shift_eV": {"r²SCAN": -0.26, "HSE06": -0.24, "PBEsol": -0.23}, "agreement_between_methods": "The three methods agree on the sign. They span 0.03 eV, or 12% of their mean size.", "parts_in_r²SCAN_eV": {"initial_state": -0.35, "screening": 0.09}, "alignment_and_images_included_in_r²SCAN_eV": -0.26, "reference_sites_in_r²SCAN": [{"neighbours": "4 As at 2.39 Å"}]}, {"line": "Al 2p", "atom": "Al5", "which": "the Al whose bonds the defect changes most, or one of several such, which is on or near a site of its own, 2.1 Å from the nearest part of the defect", "neighbours_in_r²SCAN": "1 C at 2.08 Å and 3 As at 2.51 to 2.54 Å", "against": "the line of Al in the perfect crystal", "shift_eV": {"r²SCAN": 0.19, "HSE06": 0.19, "PBEsol": 0.18}, "agreement_between_methods": "The three methods agree on the sign. They span 0.01 eV, or 5% of their mean size.", "parts_in_r²SCAN_eV": {"initial_state": 0.12, "screening": 0.07}, "alignment_and_images_included_in_r²SCAN_eV": -0.02, "reference_sites_in_r²SCAN": [{"neighbours": "4 As at 2.46 Å", "Bader_charge_e": 1.99}]}], "structure_in_r²SCAN": {"shape": "One C lies on a 4-fold site of As, with 1 Si at 1.90 Å and 3 Al at 2.08 Å. One Si lies 0.41 Å from a 4-fold site of Al, with 1 C at 1.90 Å and 3 As at 2.45 Å. Those two atoms are 1.90 Å apart.", "largest_force_eV_per_Å": 0.02, "triplet_above_the_closed_shell_at_this_structure_and_k_point_eV": 2.04, "nearest_and_most_shifted_atoms": {"columns": "atom, x, y and z (Å from the defect's middle), and initial-state shift (eV; Al 2p, As 3d, C 1s and Si 2p) from its own site in the perfect crystal, or for one of the defect's own atoms from its reference", "rows": ["C1 -0.549 0.549 -0.549 +1.01", "Si2 0.549 -0.549 0.549 -0.35", "Al3 -1.780 1.780 0.583 +0.12", "Al4 0.582 1.780 -1.780 +0.12", "Al5 -1.780 -0.582 -1.780 +0.12", "As6 2.084 -2.084 -0.597 +0.43", "As7 -0.597 -2.084 2.084 +0.43", "As8 2.084 0.597 2.084 +0.43", "As9 -0.652 3.402 2.129 -0.05", "As10 -3.402 0.652 2.129 -0.05", "As11 2.129 3.402 -0.652 -0.05", "As12 2.129 0.652 -3.402 -0.05", "As13 -3.402 -2.129 -0.652 -0.05", "As14 -0.652 -2.129 -3.402 -0.05", "As15 -3.364 3.364 -0.604 -0.07", "As16 -3.364 0.604 -3.365 -0.07", "Al17 3.566 -3.566 0.799 +0.17", "Al18 3.566 -0.799 3.566 +0.17", "Al19 0.799 -3.566 3.566 +0.17", "Al20 -4.848 2.046 -2.046 -0.12", "Al21 -2.046 4.848 -2.046 -0.12"]}, "references": {"C_As(-1)": "One C lies on a 4-fold site of As, with 4 Al at 2.01 to 2.02 Å.", "Si_Al(+1)": "One Si lies on a 4-fold site of Al, with 4 As at 2.39 Å."}, "primitive_cell_Å": ["2.8394 -2.8394 0.0000", "-2.8394 0.0000 -2.8393", "2.8394 2.8394 0.0000"], "supercell_matrix": [[-3, -6, -3], [-3, 0, 3], [-3, 0, -3]], "nearest_image_Å": 17}, "run_times": ["r²SCAN relaxation in VASP, with core levels and a triplet's single point, 3 runs (216 atoms): 799 to 1,531 s each on 16 vCPUs (AMD EPYC).", "r²SCAN relaxation of the perfect cell in VASP, with core levels (216 atoms): 523 s on 16 vCPUs (AMD EPYC).", "r²SCAN single point in VASP, and its Bader charges in critic2, 4 runs (216 atoms): 444 to 734 s each on 16 vCPUs (AMD EPYC, Intel Xeon).", "r²SCAN single points without a core hole and with each, in VASP, from a semilocal warm-up, 5 runs (216 atoms): 763 to 3,333 s each on 16 vCPUs (AMD EPYC, Intel Xeon).", "HSE06 single point without a core hole, in VASP, from a semilocal warm-up, 4 runs (216 atoms): 1,238 to 2,268 s each on 16 vCPUs (AMD EPYC, Intel Xeon).", "HSE06 single point with a core hole, in VASP, from a semilocal warm-up, 7 runs (216 atoms): 1,141 to 2,454 s each on 16 vCPUs (AMD EPYC, Intel Xeon).", "PBEsol single points without a core hole and with each, in VASP, from a semilocal warm-up, 5 runs (216 atoms): 350 to 1,340 s each on 16 vCPUs (AMD EPYC, Intel Xeon).", "PBEsol single point without a core hole, in VASP, from a semilocal warm-up (216 atoms): 235 s on 16 vCPUs (AMD EPYC)."]}